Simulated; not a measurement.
{"formula": "Ta6CoSn2", "space_group": "P-62m", "property": "orbital make-up of the electronic states", "method": {"name": "r²SCAN, with Löwdin's projections of the states", "program": "our DFT code", "known_error": "In our tests on 61 crystals, our DFT code and VASP agreed within 0.05 eV on a centre and 1 point on a share nine times in ten, but another choice of orbitals often changes a share by 10 to 60% of itself, and typically moves a centre by 0.1 eV, or by 0.3 for an early metal's d and 0.7 for a metal's p."}, "notes": ["Our DFT code projects the states on free atoms' orbitals, made orthogonal by Löwdin's method, and our own script averages over energy, so counts and shares are approximate.", "A shell's centre is the mean energy of the middle 80% of its filled states, over all its element's atoms, and its marks are the means around their 10% and 90% points. Its count includes its share of the bonds, so a formally empty shell has one too.", "Energies are from the Fermi level, and states are counted down to −12 eV, or −17 for Ta 5d, Sn 5s and Sn 5p. A shell may have gaps between its marks, so its centre is a mean and needn't be a level. Weight in a distant band can pull a mark far out, and the centre too.", "Densities of states are of both spins, and are converged to about 5%, except beside narrow peaks and in dips. Those at the Fermi level are averaged over about 0.1 eV, so beside a steep edge they take in its tail.", "The rest of the states lies in shells that aren't named, such as most elements' outer s, or in no orbital, as between the atoms. Most metals' empty p shells aren't projected on, so their neighbours' counts and shares take in part of that weight.", "These states are calculated without spin–orbit coupling, which would split Sn 5p and Ta 5d.", "The remaining notes are on the crystal's structure and ground state.", "r²SCAN puts the magnetic metals Cr, Fe and Co too low in energy beside many of their compounds, so one that has been made can seem unstable, most of all where that element is among its competing phases."], "caution": "The crystal's structure or ground state is in some doubt; see the notes after the results.", "structure": {"cell": {"a": 7.363, "c": 3.442}, "sites": [["Ta", "3f", 0.3854, 0, 0], ["Ta", "3g", 0.7595, 0, 0.5], ["Co", "1a", 0, 0, 0], ["Sn", "2d", "1/3", "2/3", 0.5]], "relaxed_in": "r²SCAN", "starting_structure": "a calculated one from the Alexandria database"}, "values": {"filled_shells": {"Ta 5d": {"electrons_per_atom": 4.1, "centre_eV": -2.32, "lower_mark_eV": -5.0, "upper_mark_eV": -0.5}, "Co 3d": {"electrons_per_atom": 7.8, "centre_eV": -2.62, "lower_mark_eV": -3.8, "upper_mark_eV": -0.8}, "Sn 5s": {"electrons_per_atom": 1.2, "centre_eV": -8.78, "lower_mark_eV": -10.3, "upper_mark_eV": -4.7}, "Sn 5p": {"electrons_per_atom": 3.0, "centre_eV": -3.78, "lower_mark_eV": -6.4, "upper_mark_eV": -1.6}}, "states_at_the_fermi_level_per_eV_per_atom": 0.48, "mean_states_per_eV_per_atom_in_ranges_from_the_fermi_level": {"−1.5 to 0 eV": 0.83, "−0.3 to 0 eV": 0.62, "0 to 0.3 eV": 0.47, "0 to 1.5 eV": 0.73}, "shares_at_the_fermi_level_percent": {"Ta 5d": 82, "Co 3d": 10, "Sn 5p": 2, "the rest": 6}, "states_at_the_fermi_level_per_eV_per_atom_of_its_element": {"Ta 5d": 0.59, "Co 3d": 0.45, "Sn 5s": 0.008, "Sn 5p": 0.043}}, "ground_state": {"method": "r²SCAN", "program": "our DFT code", "energy_above_hull_meV_per_atom": 104, "magnetic_order": "antiferromagnetic", "kind_of_order_is_decided_in_this_method": false}, "notes_on_the_results": {"notes": ["Within 1.5 eV of the Fermi level the density of states, per eV and atom and averaged over about 0.1 eV, is highest (1.29) at −1.20 eV. Within 1.5 eV of the Fermi level it is lowest (0.46) at +0.05 eV.", "The remaining notes are on the crystal's structure and ground state.", "The magnetic order is undecided, since the lowest states are too close to rank with confidence. DFT often gives a metal weak moments that the real one lacks, so this one's may not be real."]}, "run_times": {"this_property": ["Our DFT code, r²SCAN single point with density of states (18 atoms, 180 k-points, 1,210-point k-mesh for the density of states, spin-polarised): 77 s on 16 vCPUs (AMD EPYC)."]}}